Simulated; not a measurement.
{"subject": "β-Ga₂O₃ with Br on 2.78% of the O sites (1.6×10²¹ cm⁻³)", "series": ["Dopants on 2.78% of the O sites of β-Ga₂O₃ (1.6×10²¹ cm⁻³)", "Br on O in β-Ga₂O₃"], "host": {"name": "β-Ga₂O₃", "space_group": "C2/m", "conventional_vectors_ang": {"a": [12.256, 0.0, 0.005], "b": [0.0, 3.04, 0.0], "c": [-1.389, 0.0, 5.641]}, "about": "Its lattice was relaxed beforehand in our DFT code, with r²SCAN.", "conduction_edge_at": "Γ", "valence_edge_at": "a point 0.70 Å⁻¹ from Γ"}, "cell": {"about": "One neutral dopant in a periodic cell with the undoped lattice, so the dopants form an ordered array, all of them substitutional, with no pairs, clusters or compensating defects. It doesn't show whether so much can be dissolved, or how much of it would be active in a real sample. In particular, one neutral dopant can't form a negative DX centre by taking another's electron.", "formula": "Ga24O35Br", "nearest_dopants_apart_ang": 8.7, "vectors_ang": [[4.74, 4.56, 5.643], [-4.74, 4.56, -5.643], [-7.517, 4.56, 5.638]]}, "structure": {"method": "r²SCAN in VASP 6.6.1 (our patched build), on a k-mesh of 3×3×3, through Γ, with our own optimiser. PBEsol first relaxed 8 starts with no symmetry in a cell of 60 atoms: the dopant on each of the 3 distinct sites, and on the best one or two, with its neighbours moved out or in, with a bond broken in either of two ways, and shaken. r²SCAN then relaxed the lowest few there, each with the symmetry that it nearly had, and the best once more with no symmetry and a bond stretched. A form with less symmetry is taken only if it's lower by about 0.03 eV. In r²SCAN, a dopant whose valence differs from the replaced atom's began with a moment, and unless one is given lost it, or was lower without it. A hybrid's own relaxation, which wasn't run, might trap a carrier that this leaves free.", "site": "O 4i, beside 3 Ga (1 of them tetrahedral)", "point_group": "m", "keeps_the_site's_symmetry": true, "dopant's_move_ang": 0.46, "bonds_ang": ["Ga 2.437", "Ga 2.437", "Ga 2.450"], "the_replaced_atom's_bonds_ang": ["Ga 1.836", "Ga 1.945", "Ga 1.945"], "atoms_near_the_dopant_ang": ["Br 0.000 0.000 0.000", "Ga -0.758 1.648 1.628", "Ga -0.758 -1.648 1.628", "Ga -1.104 0.000 -2.187", "O 2.179 1.553 -0.914", "O 2.179 -1.553 -0.914", "O 1.179 1.542 2.201", "O 1.179 -1.542 2.201", "O 0.579 0.000 -2.893", "O -0.869 0.000 2.823", "O -1.876 1.580 -1.759", "O -1.876 -1.580 -1.759", "O -0.319 3.056 0.354", "O -0.319 -3.056 0.354", "Ga 2.546 1.551 0.899", "Ga 2.546 -1.551 0.899", "Ga 2.432 0.000 -2.068", "O -2.595 -1.527 1.126", "O -2.595 1.527 1.126", "Ga -0.784 -3.039 -1.428", "Ga -0.784 3.040 -1.428", "O 3.507 0.000 1.188", "Ga -3.600 0.000 0.864", "Ga 1.050 0.000 3.571", "O 0.521 3.012 -2.763", "O 0.521 -3.012 -2.763", "O -4.092 0.000 -0.899"]}, "lattice_strain": {"method": "r²SCAN in VASP 6.6.1 (our patched build): the doped cell's stress, less the undoped cell's and corrected for the plane waves' cutoff and the forces left on its atoms, over the host's stiffness. This is the strain that would free the cell, to first order, averaged over the dopant's orientations. It includes the free carriers' own effect. The bands below are at the undoped lattice, and the gap's further change is the undoped host's under this strain, in r²SCAN.", "known_error": "Against measured lattices, for 17 dopants in Si, Ge, diamond, GaAs, GaSb and two oxides, the median error in the strain over the dopants' density was 0.25 Å³, or 9%, with every sign right, which passed our check. In those oxides, Nb's in SrTiO₃ was 1% too large, and Sn's in In₂O₃ 37% too small. It has no layered host.", "mean_linear_strain_percent": 1.012, "by_axis_percent": {"along a": 0.988, "along b": 0.821, "normal to a and b": 1.228}, "linear_strain_over_the_dopants'_density_ang3": 6.38, "gap's_further_change_eV": -0.245}, "bands": {"method": "Each method is a self-consistent run in VASP 6.6.1 (our patched build) on the structure above, with a Gaussian smearing of 0.08 eV and no spin–orbit coupling. Our own script unfolds its orbitals by projecting them on the host's Bloch states. A doped cell's band edge is where most of the weight of the host's edge state has gone, so the dopant's own states may lie in the gap beyond it. Where the dopant splits degenerate states, an edge or valley is the mean of those that fold onto one k-point of the cell. Changes are from the same cell with no dopant, and an edge's own shift is against the mean potential at the cores of the host's atoms beyond the dopant's neighbours. A share on an atom is that of the weight within all the atoms' spheres. Carriers count as free where over half of their orbital (or 35%, if that gives a whole number of them) lies on the host's few states nearest the edge, or nearly all on its nearest dozen, and the edge itself holds some. Two filled orbitals that share one such state evenly count as one. The plane waves reach 430 eV, with the PAW files Br_GW, Ga_d_GW and O_GW. The undoped host's Fermi surface for that many carriers comes from fine k-meshes of its primitive cell, in the same method, at 0 K, and gives the rigid bands' values. The unfolded band's shift and slope at one pair of k-points then give the values with the dopant, and those with the same carriers in a uniform background in its place. Those points lie away from the array's Bragg planes, on HSE06's surface for the nearest of 0.5, 1, 2 or 3 carriers in the cell. An ordered array also slows an orbital just by mixing in the host's states that it folds nearby, as a random alloy wouldn't. So the slope is divided by that which the same mixture of up to 14 of the nearest would have in the rigid bands. The Fermi level and the edges keep the array's repulsion between those states, except among nearly level ones, whose mean is taken. The optical mass is ne²/ε₀ωp², with ωp unscreened, so a measured plasma edge lies lower by about √ε∞. It has no enhancement by phonons. None of these functionals has the carriers' dynamical screening, which narrows a real doped crystal's gap, and only the hybrid has part of their exchange. The absorption edge is the lowest vertical transition that the carriers don't block, whether or not it's allowed, with no excitons or band tails. The band that holds no carriers is taken to shift as its edge does. The array folds host states near the conduction edge onto each other, and the dopant's self-consistent potential mixes them. The scattering potential is the root-mean-square matrix element between those that first become nearly level, about 1.21 eV from the edge and 0.67 Å⁻¹ apart, times the cell's volume. Where a second band is nearly level at the same wavevector, the mean includes the element with it too, which may be zero by symmetry. In the Born approximation the rate of scattering between them goes as its square. It isn't a mobility, and says nothing of scattering between other states. It's left out where the dopant mixes them strongly with further levels.", "known_error": "The masses missed our check against measured plasma energies: for 10 pairs of host and dopant, HSE06's median error was 32%, and the meta-GGAs' 19 to 34%. In HSE06, Mo in In₂O₃ got no mass, and counts as a miss. P in Ge was within 1%, Sn in In₂O₃ about 10% too light, C in GaAs 45% too heavy, and Nb in SrTiO₃ 65% too light. Two labs' masses for Al in ZnO themselves differ by a factor of 1.8. The rise of the absorption edge, or of the Fermi level over the valence edge, missed our check: for 10 donors in oxides and GaN, HSE06's was always above the measured one, by a median of 0.24 eV, or 82%, and the meta-GGAs' by 0.23 to 0.29 eV. It had the right order in 39 of the 41 pairs of one lab's samples that differ by over 0.05 eV. The gap's narrowing by carriers missed our check: for Si in β-Ga₂O₃ and Zn in GaAs, HSE06 gave only about 12% of that inferred from measurements, and the meta-GGAs about 5%. In our tests on F in ZnO and Al in Si, a cutoff of 620 eV with finer grids moved the meta-GGAs' change of gap, Fermi level and mass by at most 1%. For Al in 54 atoms of Si, a finer k-mesh moved HSE06's by 3%, 1% and under 1%. The array's shape matters. For 147 dopants in two shapes of cell, scaled to one concentration, r²SCAN's change of gap differed by a median of 0.012 eV (28% of it), and for one in ten by over 0.04 eV, or more than its own size. Between two shapes of cell, for 120 donors and acceptors in r²SCAN, the dopant's effect on the Fermi level differed by a median of 0.006 eV (2% of its depth), and for one in ten by over 0.04 eV (9%). Its effect on the mass differed by under 4% of the mass for nine in ten.", "HSE06, a screened hybrid": {"k_mesh": "2×2×2, shifted off Γ", "spin": "It was run without spin.", "outcome": "Each dopant gives 1 free electron to the host's conduction band, or 1.6×10²¹ cm⁻³.", "undoped_gap_eV": 4.149, "gap_change_eV": -0.324, "conduction_edge": {"shift_eV": -0.162, "weight_kept_percent": 96, "on_the_dopant_percent": 1.2}, "valence_edge": {"shift_eV": 0.162, "weight_kept_percent": 64, "on_the_dopant_percent": 19.0, "split_between": [{"shift_eV": -0.227, "weight_percent": 28}, {"shift_eV": 0.017, "weight_percent": 9}, {"shift_eV": 0.19, "weight_percent": 54}]}, "free_electrons": {"with_the_dopant": {"fermi_level_above_the_conduction_edge_eV": 1.433, "fermi_level_above_the_valence_edge_eV": 5.258, "absorption_edge's_rise_eV": 1.123, "optical_mass_in_electron_masses": 0.452, "unscreened_plasma_energy_eV": 2.2}, "undoped_in_a_uniform_background": {"gap_change_eV": -0.168, "fermi_level_above_the_conduction_edge_eV": 1.434, "absorption_edge's_rise_eV": 1.28, "optical_mass_in_electron_masses": 0.449, "unscreened_plasma_energy_eV": 2.21}, "undoped_with_rigid_bands": {"fermi_level_above_the_conduction_edge_eV": 1.371, "absorption_edge's_rise_eV": 1.385, "optical_mass_in_electron_masses": 0.465, "optical_mass_by_axis": {"along a": 0.481, "along b": 0.46, "normal to a and b": 0.456}, "unscreened_plasma_energy_eV": 2.17, "states_at_the_fermi_level_per_eV_cm3": 2.2e+21}}, "band_at_the_fermi_surface": {"slope_over_the_undoped_band's": 1.03, "with_only_the_seven_nearest_put_down_to_the_array": 1.02, "with_the_array's_own_slowing": 1.01, "weight_kept_percent": 93, "on_the_dopant_percent": 1.5, "mostly_in_its_shell": "p", "on_the_replaced_atom_when_undoped_percent": 1.5}, "scattering_potential_for_electrons_eV_ang3": 66.0}, "r²SCAN, a meta-GGA": {"k_mesh": "4×4×4, shifted off Γ", "spin": "It was run without spin.", "outcome": "Each dopant gives 1 free electron to the host's conduction band, or 1.6×10²¹ cm⁻³.", "undoped_gap_eV": 2.964, "gap_change_eV": -0.096, "conduction_edge": {"shift_eV": -0.007, "weight_kept_percent": 96, "on_the_dopant_percent": 1.2}, "valence_edge": {"shift_eV": 0.089, "weight_kept_percent": 77, "on_the_dopant_percent": 12.0, "split_between": [{"shift_eV": -0.267, "weight_percent": 15}, {"shift_eV": -0.013, "weight_percent": 8}, {"shift_eV": 0.111, "weight_percent": 67}]}, "free_electrons": {"with_the_dopant": {"fermi_level_above_the_conduction_edge_eV": 1.36, "fermi_level_above_the_valence_edge_eV": 4.228, "absorption_edge's_rise_eV": 1.269, "optical_mass_in_electron_masses": 0.487, "unscreened_plasma_energy_eV": 2.12}, "undoped_in_a_uniform_background": {"gap_change_eV": -0.02, "fermi_level_above_the_conduction_edge_eV": 1.364, "absorption_edge's_rise_eV": 1.349, "optical_mass_in_electron_masses": 0.483, "unscreened_plasma_energy_eV": 2.13}, "undoped_with_rigid_bands": {"fermi_level_above_the_conduction_edge_eV": 1.358, "absorption_edge's_rise_eV": 1.363, "optical_mass_in_electron_masses": 0.484, "optical_mass_by_axis": {"along a": 0.501, "along b": 0.479, "normal to a and b": 0.474}, "unscreened_plasma_energy_eV": 2.13, "states_at_the_fermi_level_per_eV_cm3": 2.3e+21}, "rigid_bands'_change_with_spin_orbit_coupling": {"fermi_level's_depth_eV": 0.0, "optical_mass_percent": 0}}, "band_at_the_fermi_surface": {"slope_over_the_undoped_band's": 0.99, "with_only_the_seven_nearest_put_down_to_the_array": 0.99, "with_the_array's_own_slowing": 0.98, "weight_kept_percent": 93, "on_the_dopant_percent": 1.5, "mostly_in_its_shell": "p", "on_the_replaced_atom_when_undoped_percent": 1.5}, "scattering_potential_for_electrons_eV_ang3": 55.0}, "TASK, a meta-GGA made for band gaps": {"k_mesh": "4×4×4, shifted off Γ", "spin": "It was run without spin.", "outcome": "Each dopant gives 1 free electron to the host's conduction band, or 1.6×10²¹ cm⁻³.", "undoped_gap_eV": 4.058, "gap_change_eV": -0.143, "conduction_edge": {"shift_eV": -0.063, "weight_kept_percent": 95, "on_the_dopant_percent": 1.1}, "valence_edge": {"shift_eV": 0.08, "weight_kept_percent": 80, "on_the_dopant_percent": 12.0, "split_between": [{"shift_eV": -0.267, "weight_percent": 17}, {"shift_eV": -0.013, "weight_percent": 8}, {"shift_eV": 0.122, "weight_percent": 65}]}, "free_electrons": {"with_the_dopant": {"fermi_level_above_the_conduction_edge_eV": 1.278, "fermi_level_above_the_valence_edge_eV": 5.193, "absorption_edge's_rise_eV": 1.142, "optical_mass_in_electron_masses": 0.497, "unscreened_plasma_energy_eV": 2.1}, "undoped_in_a_uniform_background": {"gap_change_eV": -0.056, "fermi_level_above_the_conduction_edge_eV": 1.288, "absorption_edge's_rise_eV": 1.239, "optical_mass_in_electron_masses": 0.489, "unscreened_plasma_energy_eV": 2.11}, "undoped_with_rigid_bands": {"fermi_level_above_the_conduction_edge_eV": 1.279, "absorption_edge's_rise_eV": 1.285, "optical_mass_in_electron_masses": 0.492, "optical_mass_by_axis": {"along a": 0.517, "along b": 0.482, "normal to a and b": 0.479}, "unscreened_plasma_energy_eV": 2.11, "states_at_the_fermi_level_per_eV_cm3": 2.4e+21}}, "band_at_the_fermi_surface": {"slope_over_the_undoped_band's": 0.99, "with_only_the_seven_nearest_put_down_to_the_array": 0.98, "with_the_array's_own_slowing": 0.97, "weight_kept_percent": 91, "on_the_dopant_percent": 1.4, "mostly_in_its_shell": "p", "on_the_replaced_atom_when_undoped_percent": 1.4}, "scattering_potential_for_electrons_eV_ang3": 69.0}, "LAK, a meta-GGA made for gaps and bonding": {"k_mesh": "4×4×4, shifted off Γ", "spin": "It was run without spin.", "outcome": "Each dopant gives 1 free electron to the host's conduction band, or 1.6×10²¹ cm⁻³.", "undoped_gap_eV": 3.243, "gap_change_eV": -0.066, "conduction_edge": {"shift_eV": 0.01, "weight_kept_percent": 96, "on_the_dopant_percent": 1.1}, "valence_edge": {"shift_eV": 0.076, "weight_kept_percent": 79, "on_the_dopant_percent": 10.0, "split_between": [{"shift_eV": -0.269, "weight_percent": 13}, {"shift_eV": -0.018, "weight_percent": 8}, {"shift_eV": 0.096, "weight_percent": 69}]}, "free_electrons": {"with_the_dopant": {"fermi_level_above_the_conduction_edge_eV": 1.335, "fermi_level_above_the_valence_edge_eV": 4.512, "absorption_edge's_rise_eV": 1.273, "optical_mass_in_electron_masses": 0.487, "unscreened_plasma_energy_eV": 2.12}, "undoped_in_a_uniform_background": {"gap_change_eV": -0.009, "fermi_level_above_the_conduction_edge_eV": 1.343, "absorption_edge's_rise_eV": 1.338, "optical_mass_in_electron_masses": 0.482, "unscreened_plasma_energy_eV": 2.13}, "undoped_with_rigid_bands": {"fermi_level_above_the_conduction_edge_eV": 1.339, "absorption_edge's_rise_eV": 1.343, "optical_mass_in_electron_masses": 0.483, "optical_mass_by_axis": {"along a": 0.498, "along b": 0.477, "normal to a and b": 0.475}, "unscreened_plasma_energy_eV": 2.13, "states_at_the_fermi_level_per_eV_cm3": 2.3e+21}}, "band_at_the_fermi_surface": {"slope_over_the_undoped_band's": 0.99, "with_only_the_seven_nearest_put_down_to_the_array": 0.98, "with_the_array's_own_slowing": 0.97, "weight_kept_percent": 92, "on_the_dopant_percent": 1.4, "mostly_in_its_shell": "p", "on_the_replaced_atom_when_undoped_percent": 1.4}, "scattering_potential_for_electrons_eV_ang3": 54.0}, "agreement": "The methods agree on the number of free carriers. At the undoped lattice the gap narrows in HSE06, r²SCAN, TASK and LAK. Against the rigid bands', the optical mass changes by no more than 8% in HSE06, r²SCAN, TASK and LAK."}, "repeat_in_a_second_code": {"method": "This case was drawn to be run in PBEsol in both VASP and Quantum ESPRESSO 7.5 (PseudoDojo's norm-conserving potentials, at 90 Ry), on the same structure and k-points. That tests the programs and potentials, and not the functional or our unfolding, since both take VASP's weights. Nor are these strains predictions, as the atoms aren't at rest in PBEsol.", "gap_change_eV": {"VASP": -0.091, "Quantum ESPRESSO": -0.092, "difference_percent": -1}, "conduction_band's_slope_over_the_undoped_one's": {"VASP": 0.996, "Quantum ESPRESSO": 0.996, "difference_percent": 0}, "scattering_potential_for_electrons_eV_ang3": {"VASP": 53, "Quantum ESPRESSO": 53, "difference_percent": 0}, "linear_strain_over_the_dopants'_density_ang3": {"VASP": 5.96, "Quantum ESPRESSO": 5.94, "difference_percent": 0}}, "run_times": ["PBEsol bands of the doped cell in Quantum ESPRESSO (60 atoms): 513 s on 32 vCPUs (AMD EPYC).", "PBEsol bands of the undoped cell in Quantum ESPRESSO (60 atoms): 692 s on 32 vCPUs (AMD EPYC)."]}